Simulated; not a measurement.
{"formula": "LiScS2", "space_group": "R-3m", "property": "effective masses", "method": {"name": "r²SCAN without spin–orbit coupling or phonons, as the bare bands' conductivity masses, averaged over each edge's carriers at 300 K", "program": "The DFT code and BoltzTraP2 26.3.1", "known_error": "In our tests against HSE06 with spin–orbit coupling, r²SCAN's mean masses were 8% off for the electrons of 12 semiconductors and 13% off for the holes of nine, which were mostly too light."}, "notes": ["A carrier's mass is the harmonic mean over directions.", "The distance to the next band is the least at one k-point, among the states within 0.1 eV of the edge.", "Spin–orbit coupling splits a degenerate valence top, and can make the holes' density-of-states mass lighter.", "Coordinates of k are in the reciprocal axes of the conventional cell.", "The remaining notes are on the crystal's structure and ground state.", "The gap in r²SCAN is typically 20 to 30% too narrow, by our tests."], "structure": {"cell": {"a": 3.691, "c": 18.228}, "sites": [["Li", "3a", 0, 0, 0], ["Sc", "3b", 0, 0, 0.5], ["S", "6c", 0, 0, 0.2466]], "relaxed_in": "r²SCAN", "starting_structure": "a calculated one from the Materials Project"}, "values": {"electron_mass_mₑ": 0.62, "electron_masses_by_direction_mₑ": {"in the ab plane": 0.55, "along c": 0.81}, "electron_density_of_states_mass_mₑ": 1.6, "effective_density_of_conduction_states_at_300_K_per_cm3": 5.2e+19, "conduction_bottom_at": "zone-boundary point k = (0, 0.5, 1)", "distance_to_the_next_conduction_band_eV": 1.88, "hole_mass_mₑ": 0.78, "hole_masses_by_direction_mₑ": {"in the ab plane": 0.65, "along c": 1.3}, "hole_density_of_states_mass_mₑ": 2.1, "effective_density_of_valence_states_at_300_K_per_cm3": 7.5e+19, "valence_top_at": "Γ", "distance_to_the_next_valence_band_eV": 0.0}, "ground_state": {"method": "r²SCAN", "program": "dft", "energy_above_hull_meV_per_atom": 0, "magnetic_order": "none"}, "notes_on_the_results": {"notes": ["Two bands meet at the valence top."]}, "run_times": {"this_property": ["r²SCAN single point with band energies, 6 runs (4 atoms, 108 k-points): from 4 s (bands at 1 k-point) to 8 s (bands at 320 k-points) on 4 vCPUs (AMD EPYC), summing to 37 s.", "BoltzTraP2, band interpolation and Boltzmann transport (4 atoms, 4 bands, 599 irreducible k-points): 8 s on 4 vCPUs (Intel Xeon).", "Together these used 3.0 vCPU-minutes."]}}